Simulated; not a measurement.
{"formula": "HoCrTeO6", "space_group": "P-31c", "property": "lattice thermal conductivity", "of": {"temperature_K": 300}, "method": {"name": "the phonons' Boltzmann equation with three-phonon, four-phonon and isotope scattering but none by spins, and wave-like tunnelling between branches, on forces from r²SCAN+U", "program": "Our DFT code, phono3py 4.13 and FourPhonon 1.3, with our own scripts for the force constants", "known_error": "In our test of r²SCAN near 300 K on 44 crystals that are bonded in three dimensions, it lay typically 13% above single crystals' measured values and 50% above polycrystals', and one in ten was off by a factor of 2. None of those was a metal or a magnet, or held hydrogen."}, "notes": ["The conductivity is a mean over directions, for the perfect lattice as it is at 0 K, whether or not that survives to this temperature.", "The force constants were fitted to the forces in 40 randomly displaced supercells, with Born charges found by perturbation theory in our DFT code with PBEsol+U, on the crystal as relaxed in that, with a U of 2.8 eV on Cr.", "The strongest bonds set the cubic forces' share, which says little of a loosely held atom.", "The carriers' medians are weighted by the heat that each mode carries, and that of the free path needn't be the product of the other two. These medians follow whichever modes still carry the heat, so more scattering can raise them.", "Branches are counted from the lowest at each wavevector.", "The phonons' mesh has 405 wavevectors, and a listed mode's share of the heat is that of all its equivalent wavevectors together. The modes nearest Γ also stand for the longer waves that the mesh misses, so their shares, and those of the lowest frequencies, depend on the mesh.", "Tunnelling between branches is in the conductivity, and is left out of the shares of the heat and of the medians.", "The crystal is taken as perfectly ordered, and any mixing of its elements on one kind of site, as in a solid solution, would usually lower the conductivity, and greatly if their masses differ widely.", "The 4f levels of Ho, which scatter phonons and hold heat in a real crystal, are left out.", "The heat capacity and the diffusivity too are the vibrations' alone.", "Wavevectors q are in the reciprocal axes of the conventional cell.", "Our tests of these vibrations against measurement had no crystal with a partly filled 4f shell in the core.", "The values leave out spin–orbit coupling.", "The remaining notes are on the crystal's structure and ground state.", "Ho is calculated as trivalent, with its 4f electrons held in the core, so their moment and levels are left out. Its PAW file is pslibrary's, regenerated with an added f projector that was set by agreement with VASP.", "In our tests on oxides, the gap in r²SCAN with a U missed measured ones by 0.5 eV on average, and was about as often too wide as too narrow.", "The ground state's values with spin–orbit coupling are our DFT code's without it, plus the changes that VASP finds in r²SCAN+U, since our DFT code can't add it with our PAW files that hold 4f electrons in the core.", "r²SCAN+U can choose the wrong magnetic order, or give one to a crystal that really has none."], "caution": "The crystal's structure or ground state is in some doubt; see the notes after the results.", "structure": {"cell": {"a": 5.113, "c": 9.656}, "sites": [["Ho", "2b", 0, 0, 0], ["Cr", "2c", "1/3", "2/3", 0.25], ["Te", "2d", "2/3", "1/3", 0.25], ["O", "12i", 0.009, 0.3642, 0.6395]], "relaxed_in": "r²SCAN+U (U = 1 eV on Cr)", "starting_structure": "a calculated one from the Materials Project"}, "values": {"conductivity_W_per_m_K": 12, "conductivity_by_axis_W_per_m_K": {"a": 13, "b": 13, "c": 11}, "isotopically_pure_conductivity_W_per_m_K": 12, "conductivity_in_100_nm_grains_W_per_m_K": 7.3, "conductivity_by_axis_within_one_100_nm_grain_W_per_m_K": {"a": 7.8, "b": 7.8, "c": 6.3}, "frequency_below_which_heat_is_carried_in_100_nm_grains_cm-1": {"50%": 91, "90%": 318}, "percent_of_heat_by_the_lowest_three_branches_in_100_nm_grains": 51, "lattice_thermal_diffusivity_mm2_per_s": 4.8, "isochoric_heat_capacity_MJ_per_m3_K": 2.49, "heat_carriers": {"median_free_path_nm": 59, "median_speed_km_per_s": 3.0, "median_lifetime_ps": 18, "percent_of_heat_capacity_that_carries_half_the_heat": 1.3}, "frequency_below_which_heat_is_carried_cm-1": {"50%": 71, "90%": 216}, "percent_of_heat_by_frequency_cm-1": {"0 to 50": 22, "50 to 100": 50, "100 to 150": 13, "150 to 200": 4, "200 to 250": 2, "250 to 300": 2, "300 to 350": 3, "over 350": 3}, "percent_of_heat_by_branch": {"1": 22, "2": 18, "3": 25, "4": 6, "5": 6, "6": 2, "7 to 54": 21}, "modes_that_carry_the_most_heat": [{"branch": 3, "at": "q = (1/9, 0, 0)", "equivalent_wavevectors": 6, "frequency_cm-1": 56, "speed_km_per_s": 6.4, "lifetime_ps": 39, "percent_of_heat": 7.2}, {"branch": 3, "at": "q = (1/9, 0, 1/5)", "equivalent_wavevectors": 12, "frequency_cm-1": 69, "speed_km_per_s": 6.0, "lifetime_ps": 21, "percent_of_heat": 5.6}, {"branch": 1, "at": "q = (1/9, 0, 1/5)", "equivalent_wavevectors": 12, "frequency_cm-1": 35, "speed_km_per_s": 3.1, "lifetime_ps": 75, "percent_of_heat": 5.4}, {"branch": 3, "at": "q = (0, 0, 1/5)", "equivalent_wavevectors": 2, "frequency_cm-1": 38, "speed_km_per_s": 5.4, "lifetime_ps": 110, "percent_of_heat": 4.2}, {"branch": 2, "at": "q = (1/9, 0, 1/5)", "equivalent_wavevectors": 12, "frequency_cm-1": 38, "speed_km_per_s": 3.7, "lifetime_ps": 33, "percent_of_heat": 3.3}, {"branch": 1, "at": "q = (1/9, 0, 0)", "equivalent_wavevectors": 6, "frequency_cm-1": 26, "speed_km_per_s": 3.0, "lifetime_ps": 64, "percent_of_heat": 2.6}, {"branch": 5, "at": "q = (1/9, 0, 2/5)", "equivalent_wavevectors": 12, "frequency_cm-1": 93, "speed_km_per_s": 5.1, "lifetime_ps": 13, "percent_of_heat": 1.9}, {"branch": 1, "at": "q = (1/9, 0, 2/5)", "equivalent_wavevectors": 12, "frequency_cm-1": 49, "speed_km_per_s": 2.7, "lifetime_ps": 43, "percent_of_heat": 1.8}], "heat_capacity_weighted_anharmonic_linewidth_percent_of_frequency": 0.76, "cubic_forces_at_classical_thermal_displacements_percent_of_harmonic": 13, "four_phonon_percent_of_heat_carrying_phonons_scattering": 4, "tunnelling_percent_of_conductivity": 2}, "ground_state": {"method": "r²SCAN+U", "program": "our DFT code", "energy_above_hull_meV_per_atom": 0, "magnetic_order_without_4f_moments": "antiferromagnetic"}, "notes_on_the_results": {"notes": ["The forces are those of the antiferromagnetic state that was calculated, at 0 K. Its spins then have less symmetry than the crystal, so the fit averages the force constants over their domains, and misses the harmonic forces by 0.9%. Heat that the spins carry is left out, and so is their scattering of phonons. That scattering would lower the lattice's part, above all where the spins are disordered. In our test at 300 K, MnF₂, MnO and MnTe, and NiO and Fe₂O₃ with a U, came out at 0.7 to 1.4 times their measured conductivities, but Cr₂O₃ at 3.4 times.", "The conductivity would be 4% higher without four-phonon scattering, and unchanged in the relaxation-time approximation.", "Our own correction for the longest sound waves, which phono3py's mesh samples poorly, gives 13% of the conductivity.", "The grains' walls are taken to scatter every phonon. The conductivity in grains includes 0.28 W/(m K) of tunnelling, which was calculated again with the walls' scattering added to the modes' widths. The values by axis within one grain include tunnelling.", "By the fitted force constants, the lowest optical mode at Γ is 107 cm⁻¹, moving the atoms mostly perpendicular to c, with 99% of its kinetic energy on Ho; and the lowest mode of the waves that double the cell, at M, is 57 cm⁻¹, moving the atoms mostly perpendicular to c, with 65% of its kinetic energy on Ho and 19% on Te. A mode can be low because its atoms are heavy, so these shares needn't show which atom is held most loosely.", "A separate calculation of its harmonic spectrum, by frozen waves, found no imaginary mode at its own wavevectors.", "The remaining notes are on the crystal's structure and ground state.", "Learned potentials relaxed some other structures of this formula and put them higher, and DFT didn't calculate them, so one may still be lower."]}, "run_times": {"this_property": ["Drawing of randomly displaced supercells: 3 s on 4 vCPUs (AMD EPYC).", "Our DFT code, r²SCAN+U single point, 44 runs (spin-polarised): from 28 s (108 atoms, 3 k-points) to 2.0 min (144 atoms, 4 k-points) on 16 vCPUs, summing to 41 min.", "Our DFT code, PBEsol+U single point (36 atoms, 24 k-points, spin-polarised): 53 s on 4 vCPUs (AMD EPYC).", "Our DFT code, PBEsol+U single point (36 atoms, 90 k-points, spin-polarised): 42 s on 16 vCPUs (AMD EPYC).", "Our DFT code, PBEsol+U relaxation (36 atoms, 24 k-points, spin-polarised, 5 steps): 84 s on 16 vCPUs (AMD EPYC).", "Our DFT code, PBEsol+U single point with band energies, 3 runs (36 atoms, 90 k-points, spin-polarised): from 50 s (bands at 16 k-points) to 56 s (bands at 47 k-points) on 16 vCPUs (AMD EPYC), summing to 2.6 min.", "Our DFT code, PBEsol+U DFPT permittivity and Born charges with their ground state (36 atoms, 45 k-points, 96-point k-mesh for the field's response in a reduced basis, spin-polarised): 12 min on 16 vCPUs (AMD EPYC).", "phono3py and FourPhonon, phonon Boltzmann transport with three-phonon scattering and randomly sampled four-phonon processes, after a fit of force constants to given forces (18 atoms, 405 three-phonon q-points): 3.6 min on 16 vCPUs (AMD EPYC).", "Together these used 16 vCPU-hours."]}}